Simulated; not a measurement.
{"formula": "HfZrPd2Ag2In2", "space_group": "P-4m2", "property": "plasma frequency and Fermi velocity", "method": {"name": "r²SCAN", "program": "The DFT code and BoltzTraP2 26.3.1", "known_error": "In our tests on 28 metals, its plasma frequencies missed the measured ones by 13% in the median and were mostly too high, most of all in the magnets Fe and FeSn, at 1.7 and 2.6 times the measured."}, "notes": ["BoltzTraP2 interpolated the bands from 144 irreducible k-points. The sums over the Fermi surface are at 300 K, without spin–orbit coupling. The plasma frequency is Drude's, unscreened. All electrons are taken to have one mean free path λ, which isn't calculated. Correlations that make electrons heavier are left out."], "values": {"plasma_frequency_eV": 4.04, "rms_fermi_velocity_1e5_m_per_s": 5.7, "resistivity_times_mean_free_path_1e-16_ohm_m2": 17.7, "lowest_plasma_frequency_eV": 3.94, "highest_plasma_frequency_eV": 4.08, "resistivity_times_mean_free_path_along_best_axis_1e-16_ohm_m2": 17.5, "resistivity_times_mean_free_path_along_worst_axis_1e-16_ohm_m2": 18.1}, "structure": {"cell": {"a": 4.671, "c": 6.719}, "sites": [["Hf", "1a", 0, 0, 0], ["Zr", "1c", 0.5, 0.5, 0.5], ["Pd", "2g", 0, 0.5, 0.2442], ["Ag", "2g", 0, 0.5, 0.7532], ["In", "1b", 0.5, 0.5, 0], ["In", "1d", 0, 0, 0.5]], "relaxed_in": "r²SCAN", "starting_structure": "a calculated one from the Open Quantum Materials Database"}, "ground_state": {"method": "r²SCAN", "program": "dft", "energy_above_hull_meV_per_atom": 45, "magnetic_order": "none"}, "notes_on_the_results": {"notes": ["The plasma frequency is 4.08 eV in the ab plane and 3.94 along c, with a root mean square of 4.04. On their own k-mesh, these sums have 0.35 states per eV and atom at the Fermi level.", "The resistivity times λ is 17.5 × 10⁻¹⁶ Ω m² in the ab plane and 18.1 along c, with a harmonic mean of 17.7."]}, "run_times": {"this_property": ["r²SCAN single point with band energies, 2 runs (8 atoms, 294 k-points): 27 s (bands at 60 k-points) and 34 s (bands at 144 k-points) on 4 vCPUs (AMD EPYC).", "r²SCAN single point with band energies (8 atoms, 294 k-points, bands at 320 k-points): 23 s on 16 vCPUs (AMD EPYC).", "BoltzTraP2, band interpolation and Boltzmann transport, 2 runs (8 atoms, 6 bands): 4 s (60 irreducible k-points) and 5 s (144 irreducible k-points) on 4 vCPUs (Intel Xeon).", "Together these used 11 vCPU-minutes."]}}